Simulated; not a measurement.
{"material": "amorphous Si₄₇Al₃₂B₂₁ oxynitride with 5% N", "family": "silicate glasses and oxynitrides", "design": {"base": "Si", "second": "B", "second_percent": 21, "third": "Al", "third_percent": 32, "fourth": null, "fourth_percent": 0, "nitrogen": 5}, "nominal_atomic_percent": {"Al": 11.88, "B": 7.8, "N": 3.14, "O": 59.72, "Si": 17.45}, "method": "One cell of this glass, which learned potentials quenched from the melt and DFT then relaxed. One cell's values scatter about the glass's. Springs kept the hot anions from pairing. So fast a quench leaves more disorder than a real glass has, and the composition may really crystallise or unmix. VASP then calculated the cells in r²SCAN+rVV10 at one k-point, without spin. A cell counts as relaxed if no force is over 0.15 eV/Å. A learned potential proposes how the ions follow a strain or a field, and directions in which it slides are pinned. That can leave one cell's modulus a fifth too high. The moduli are Voigt's averages, an upper bound. Neighbours are counted within 1.32 times the cation's usual distance to its three nearest anions, and their means are over the cations. The mean bond length averages each kind of bond's median. The formation energy is from the elements' crystals and molecules, whose runs had their own cutoff and k-meshes, with no correction. The electrons' responses are plain r²SCAN's. The spectrum is of independent electrons on a finer mesh, with the empty bands raised by HSE06's shift. Tauc's line is fitted where α is 30,000 to 200,000 per cm, and no gap is given where it ends well below the cells' lowest transitions. The index is at 633 nm, from ε∞ in a finite field, with that spectrum's dispersion.", "check_against_measurements": {"summary": "Against measurements on dense films and bulk glasses of oxides and oxynitrides, this method's mean error, and its root-mean-square error in a change, were: density 1% low and 5% (45 cases); Young's modulus 18% low and 21% (29 cases); index 1% high and 3% (34 cases); dielectric constant κ 3% low and 37% (76 cases); Tauc gap 13% low and 23% (31 cases, and 1 with no value). Over amorphous materials of all sorts, they were 1% high and 2% for 50 bond lengths, and 1% high and 13% for 53 coordination numbers. No formation energy or thermal conductivity was compared.", "properties": {"density": {"bar": "met", "least_change_taken_as_resolved": "12%"}, "Young's modulus": {"bar": "missed, with an error in a change of 21% (23% among films), against a bar of 11% and 64% for predicting no change", "least_change_taken_as_resolved": "26%"}, "refractive index": {"bar": "missed, with an error in a change of 4.1% among films, against a bar of 3.5% and 19% for predicting no change", "least_change_taken_as_resolved": "7%"}, "dielectric constant κ": {"bar": "missed, with an error in a change of 37% (45% among films), against a bar of 15% and 90% for predicting no change", "least_change_taken_as_resolved": "57%"}, "Tauc gap": {"bar": "missed, with an error in a change of 23%, against a bar of 9% and 39% for predicting no change", "least_change_taken_as_resolved": "26%"}, "mean bond length": {"bar": "missed, with an error in a change of 2.7% among films, against a bar of 2% and 22% for predicting no change", "least_change_taken_as_resolved": "4%"}, "mean coordination number": {"bar": "missed, with an error in a change of 13% (15% among films), against a bar of 10% and 69% for predicting no change", "least_change_taken_as_resolved": "17%"}}}, "atoms_in_the_cell": {"Al": 12, "B": 7, "N": 3, "O": 58, "Si": 17}, "density_g_per_cm3": 2.488, "youngs_modulus_gpa": 88.799, "mean_coordination": 4.0, "mean_bond_length_angstrom": 1.659, "formation_energy_ev_per_atom": -2.83, "static_dielectric_constant": 5.072, "refractive_index": 1.555, "tauc_gap_ev": 6.572, "bulk_modulus_gpa": 50.869, "shear_modulus_gpa": 36.722, "electronic_dielectric_constant": 2.387, "hse06_gap_between_levels_at_gamma_ev": 5.758, "failures": [], "structure_from_the_learned_potential": {"cubic_cell_side_angstrom": 10.765, "positions_angstrom": {"Al": [[3.191, 2.227, 7.535], [10.152, 6.39, 7.469], [0.828, 9.386, 9.742], [9.202, 0.906, 5.373], [3.487, 0.753, 2.96], [7.212, 10.661, 6.717], [10.678, 10.313, 2.364], [3.045, 3.516, 1.347], [3.296, 1.304, 10.443], [3.997, 5.477, 4.684], [2.88, 8.09, 3.271], [5.411, 3.472, 2.865]], "B": [[4.129, 6.101, 1.983], [8.679, 0.857, 0.722], [0.809, 1.284, 3.869], [3.019, 8.567, 5.989], [4.324, 9.863, 1.4], [5.206, 9.012, 6.927], [9.622, 9.309, 7.383]], "N": [[7.005, 3.915, 6.709], [10.1, 8.602, 2.756], [6.633, 8.959, 6.783]], "O": [[1.622, 0.51, 3.023], [2.675, 0.645, 6.877], [1.714, 7.485, 2.19], [1.119, 6.496, 7.319], [3.749, 0.33, 1.088], [9.3, 2.367, 6.225], [6.779, 10.504, 2.705], [4.777, 0.534, 4.171], [5.425, 9.398, 0.765], [4.659, 9.689, 7.994], [4.386, 8.577, 5.911], [8.579, 4.821, 10.695], [10.759, 4.943, 3.95], [7.249, 6.39, 5.832], [6.582, 2.277, 3.272], [8.412, 2.113, 0.228], [3.758, 9.443, 2.572], [4.361, 4.753, 1.96], [7.568, 8.242, 1.799], [2.304, 8.376, 4.884], [2.454, 8.708, 7.292], [9.727, 0.701, 1.533], [3.95, 6.79, 0.817], [5.573, 4.618, 4.283], [3.956, 1.183, 8.854], [9.625, 6.571, 9.087], [2.245, 10.432, 9.463], [9.595, 4.945, 6.787], [6.624, 1.243, 7.499], [0.507, 9.359, 0.732], [7.445, 0.554, 5.031], [4.627, 3.004, 7.04], [6.567, 3.724, 1.075], [10.431, 6.599, 0.788], [1.462, 7.801, 9.611], [3.826, 2.489, 2.672], [2.014, 3.241, 8.325], [4.02, 6.686, 3.253], [6.362, 3.034, 9.207], [1.647, 4.076, 2.19], [7.842, 10.559, 0.351], [4.356, 2.785, 0.156], [1.942, 2.43, 0.07], [2.691, 4.783, 10.508], [9.208, 8.011, 6.843], [3.499, 6.651, 8.768], [8.642, 6.281, 3.059], [2.518, 4.668, 4.659], [10.401, 0.566, 4.126], [4.764, 5.805, 6.207], [10.405, 9.484, 8.43], [9.074, 3.778, 2.224], [1.065, 2.518, 4.295], [8.355, 4.199, 4.603], [5.232, 5.176, 10.02], [0.212, 4.424, 9.971], [9.041, 10.393, 6.69], [8.034, 8.442, 4.464]], "Si": [[6.324, 0.81, 3.818], [9.931, 5.643, 10.324], [0.313, 7.864, 1.557], [6.189, 5.13, 5.827], [1.348, 4.075, 3.747], [3.256, 10.544, 8.127], [1.62, 3.701, 9.792], [9.241, 4.837, 3.442], [5.629, 3.672, 10.449], [6.94, 9.661, 1.358], [2.104, 7.34, 8.235], [6.123, 2.757, 7.606], [8.649, 3.835, 6.167], [3.827, 5.936, 10.166], [8.235, 3.574, 0.878], [8.604, 7.897, 3.032], [7.678, 7.922, 5.954]]}}, "structure_relaxed_by_dft": {"cubic_cell_side_angstrom": 10.721, "positions_angstrom": {"Al": [[3.157, 2.23, 7.466], [10.116, 6.378, 7.432], [0.821, 9.365, 9.73], [9.173, 0.886, 5.37], [3.483, 0.73, 2.945], [7.182, 10.602, 6.698], [10.635, 10.268, 2.38], [3.033, 3.496, 1.334], [3.247, 1.285, 10.372], [3.999, 5.464, 4.675], [2.873, 8.063, 3.26], [5.388, 3.449, 2.854]], "B": [[4.123, 6.081, 1.978], [8.645, 0.847, 0.712], [0.814, 1.284, 3.861], [2.998, 8.561, 5.965], [4.298, 9.816, 1.365], [5.19, 8.961, 6.921], [9.588, 9.259, 7.368]], "N": [[6.99, 3.886, 6.698], [10.065, 8.553, 2.774], [6.617, 8.894, 6.785]], "O": [[1.623, 0.507, 3.015], [2.652, 0.641, 6.809], [1.72, 7.435, 2.182], [1.126, 6.496, 7.294], [3.723, 0.328, 1.061], [9.277, 2.334, 6.24], [6.738, 10.462, 2.665], [4.759, 0.523, 4.174], [5.396, 9.349, 0.726], [4.643, 9.653, 7.979], [4.366, 8.545, 5.893], [8.515, 4.813, 10.645], [10.721, 4.953, 3.936], [7.253, 6.339, 5.802], [6.567, 2.266, 3.268], [8.393, 2.105, 0.205], [3.747, 9.41, 2.557], [4.344, 4.731, 1.95], [7.539, 8.197, 1.776], [2.278, 8.366, 4.863], [2.435, 8.723, 7.278], [9.67, 0.69, 1.554], [3.951, 6.775, 0.811], [5.56, 4.594, 4.268], [3.924, 1.198, 8.784], [9.573, 6.576, 9.043], [2.23, 10.418, 9.433], [9.585, 4.918, 6.77], [6.545, 1.215, 7.45], [0.511, 9.333, 0.756], [7.43, 0.522, 5.007], [4.594, 3.022, 6.996], [6.534, 3.687, 1.08], [10.371, 6.574, 0.794], [1.482, 7.787, 9.607], [3.815, 2.466, 2.653], [1.988, 3.242, 8.266], [4.02, 6.666, 3.253], [6.343, 2.996, 9.172], [1.646, 4.074, 2.178], [7.811, 10.51, 0.318], [4.315, 2.77, 0.137], [1.91, 2.429, 0.063], [2.678, 4.778, 10.446], [9.19, 7.968, 6.8], [3.513, 6.658, 8.72], [8.578, 6.242, 3.056], [2.516, 4.66, 4.658], [10.368, 0.556, 4.125], [4.761, 5.792, 6.198], [10.357, 9.428, 8.423], [9.056, 3.757, 2.207], [1.056, 2.524, 4.282], [8.341, 4.144, 4.594], [5.22, 5.148, 9.97], [0.192, 4.425, 9.915], [9.009, 10.34, 6.678], [7.968, 8.417, 4.438]], "Si": [[6.306, 0.794, 3.803], [9.867, 5.639, 10.278], [0.313, 7.827, 1.569], [6.177, 5.095, 5.814], [1.347, 4.076, 3.738], [3.23, 10.5, 8.073], [1.597, 3.698, 9.736], [9.202, 4.811, 3.432], [5.602, 3.641, 10.405], [6.905, 9.61, 1.323], [2.106, 7.338, 8.216], [6.082, 2.738, 7.571], [8.633, 3.804, 6.165], [3.824, 5.925, 10.115], [8.202, 3.555, 0.869], [8.562, 7.86, 3.02], [7.653, 7.875, 5.925]]}}, "run_times": ["melt and quench on the learned potential PET-MAD-S 1.6 (with VASP's single points, to correct its pressure), 6 runs (97 atoms): 5,519 to 5,736 s each on 4 vCPUs (AMD EPYC).", "r²SCAN+rVV10 relaxation in VASP, 6 runs (97 atoms): 286 to 665 s each on 16 vCPUs (AMD EPYC).", "r²SCAN response to a field in VASP, 4 runs (97 atoms): 571 to 1,305 s each on 16 vCPUs (AMD EPYC, Intel Xeon).", "r²SCAN+rVV10 force constants in VASP, 4 runs (97 atoms): 421 to 651 s each on 16 vCPUs (AMD EPYC).", "r²SCAN+rVV10 elastic constants in VASP, 6 runs (97 atoms): 509 to 1,043 s each on 16 vCPUs (AMD EPYC, Intel Xeon).", "HSE06 levels in VASP, 4 runs (97 atoms): 63 to 171 s each on 16 vCPUs (AMD EPYC, Intel Xeon).", "r²SCAN optical spectrum in VASP, 4 runs (97 atoms): 450 to 712 s each on 16 vCPUs (AMD EPYC).", "r²SCAN response to a field in VASP (again, by damped steps, as the Born charges had missed their sum rule), 2 runs (97 atoms): 2,014 to 2,084 s each on 16 vCPUs (AMD EPYC)."]}